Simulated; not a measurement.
{"formula": "Sr4Mn3O10", "space_group": "Cmce", "property": "lattice thermal conductivity", "of": {"temperature_K": 600}, "method": {"name": "the phonons' Boltzmann equation with three-phonon, four-phonon and isotope scattering but none by spins, and wave-like tunnelling between branches, on forces from r²SCAN+U", "program": "The DFT code, phono3py 4.13 and FourPhonon 1.3, with our own scripts for the force constants", "known_error": "In our test of r²SCAN near 300 K on 7 crystals with such strongly damped phonons, it was typically a factor of 1.4 from the measured value, and mostly too low. None of those was a metal or a magnet, or held hydrogen."}, "notes": ["The conductivity is a mean over directions, for the perfect lattice as it is at 0 K, whether or not that survives to this temperature.", "The force constants were fitted to the forces in 44 randomly displaced supercells, with Born charges found by perturbation theory with PBEsol+U, on the crystal as relaxed in that, with a U of 3.9 eV on Mn.", "The forces are those of the antiferromagnetic state that was calculated, at 0 K. Heat that the spins carry is left out, and so is their scattering of phonons. That scattering would lower the lattice's part, above all where the spins are disordered. In our test at 300 K, MnF₂, MnO and MnTe, and NiO and Fe₂O₃ with a U, came out at 0.7 to 1.4 times their measured conductivities, but Cr₂O₃ at 3.4 times.", "The strongest bonds set the cubic forces' share, which says little of a loosely held atom.", "The carriers' medians are weighted by the heat that each mode carries, and that of the free path needn't be the product of the other two. These medians follow whichever modes still carry the heat, so more scattering can raise them.", "Branches are counted from the lowest at each wavevector.", "The phonons' mesh has 162 wavevectors, and a listed mode's share of the heat is that of all its equivalent wavevectors together. The modes nearest Γ also stand for the longer waves that the mesh misses, so their shares, and those of the lowest frequencies, depend on the mesh. The four-phonon rates are sampled at random, so the lifetime and share of a mode that is scattered mostly that way can be far off.", "Tunnelling between branches is in the conductivity, and is left out of the shares of the heat and of the medians.", "The grains' walls are taken to scatter every phonon. The values by axis within one grain have the bulk crystal's tunnelling.", "An element's sites are numbered in the order in which the structure lists them.", "The heat capacity and the diffusivity too are the vibrations' alone.", "Wavevectors q are in the reciprocal axes of the conventional cell.", "The remaining notes are on the crystal's structure and ground state.", "In our tests on oxides, the gap in r²SCAN with a U missed measured ones by 0.5 eV on average, and was about as often too wide as too narrow.", "r²SCAN+U can choose the wrong magnetic order, or give one to a crystal that really has none."], "caution": "Some of these results are doubtful; see the notes after them.", "structure": {"cell": {"a": 5.477, "b": 12.416, "c": 12.588}, "sites": [["Sr", "8f", 0, 0.0319, 0.358], ["Sr", "8f", 0, 0.2389, 0.1144], ["Mn", "4a", 0, 0, 0], ["Mn", "8f", 0, 0.1297, 0.8477], ["O", "8e", 0.25, 0.3825, 0.25], ["O", "8f", 0, 0.0364, 0.1461], ["O", "8f", 0, 0.2258, 0.3457], ["O", "16g", 0.2285, 0.1087, 0.9634]], "relaxed_in": "r²SCAN+U (U = 1.7 eV on Mn)", "starting_structure": "a measured one from the Crystallography Open Database"}, "values": {"conductivity_W_per_m_K": 1.4, "conductivity_by_axis_W_per_m_K": {"a": 1.7, "b": 0.99, "c": 1.5}, "isotopically_pure_conductivity_W_per_m_K": 1.4, "conductivity_in_100_nm_grains_W_per_m_K": 1.3, "conductivity_by_axis_within_one_100_nm_grain_W_per_m_K": {"a": 1.6, "b": 0.96, "c": 1.4}, "frequency_below_which_heat_is_carried_in_100_nm_grains_cm-1": {"50%": 93, "90%": 557}, "percent_of_heat_by_the_lowest_three_branches_in_100_nm_grains": 38, "lattice_thermal_diffusivity_mm2_per_s": 0.45, "isochoric_heat_capacity_MJ_per_m3_K": 3.07, "heat_carriers": {"median_free_path_nm": 2.0, "median_speed_km_per_s": 2.7, "median_lifetime_ps": 0.8, "percent_of_heat_capacity_that_carries_half_the_heat": 1.2}, "frequency_below_which_heat_is_carried_cm-1": {"50%": 86, "90%": 539}, "percent_of_heat_by_frequency_cm-1": {"0 to 100": 55, "100 to 200": 16, "200 to 300": 7, "300 to 400": 6, "400 to 500": 5, "500 to 600": 6, "600 to 700": 2, "over 700": 3}, "percent_of_heat_by_branch": {"1": 13, "2": 22, "3": 7, "4": 4, "5": 2, "6": 3, "7 to 102": 50}, "modes_that_carry_the_most_heat": [{"branch": 3, "at": "q = (1/9, 0, 0)", "equivalent_wavevectors": 2, "frequency_cm-1": 43, "speed_km_per_s": 6.2, "lifetime_ps": 5.5, "percent_of_heat": 5.0}, {"branch": 2, "at": "q = (0, 0, 1/3)", "equivalent_wavevectors": 2, "frequency_cm-1": 31, "speed_km_per_s": 3.5, "lifetime_ps": 8.7, "percent_of_heat": 4.0}, {"branch": 2, "at": "q = (0, 1/3, 0)", "equivalent_wavevectors": 2, "frequency_cm-1": 32, "speed_km_per_s": 3.3, "lifetime_ps": 7.7, "percent_of_heat": 3.1}, {"branch": 2, "at": "q = (1/9, 0, 1/3)", "equivalent_wavevectors": 4, "frequency_cm-1": 38, "speed_km_per_s": 3.4, "lifetime_ps": 4.5, "percent_of_heat": 3.1}, {"branch": 2, "at": "q = (1/9, 1/3, 1/3)", "equivalent_wavevectors": 8, "frequency_cm-1": 50, "speed_km_per_s": 3.4, "lifetime_ps": 2.2, "percent_of_heat": 2.5}, {"branch": 2, "at": "q = (1/9, 0, 0)", "equivalent_wavevectors": 2, "frequency_cm-1": 22, "speed_km_per_s": 3.1, "lifetime_ps": 9.9, "percent_of_heat": 2.4}, {"branch": 1, "at": "q = (1/9, 0, 1/3)", "equivalent_wavevectors": 4, "frequency_cm-1": 37, "speed_km_per_s": 3.1, "lifetime_ps": 4.0, "percent_of_heat": 2.3}, {"branch": 2, "at": "q = (1/9, 1/3, 0)", "equivalent_wavevectors": 4, "frequency_cm-1": 41, "speed_km_per_s": 3.6, "lifetime_ps": 3.0, "percent_of_heat": 2.2}], "heat_capacity_weighted_anharmonic_linewidth_percent_of_frequency": 7.4, "that_linewidth_without_four_phonon_scattering_percent": 4.8, "cubic_forces_at_classical_thermal_displacements_percent_of_harmonic": 20, "four_phonon_percent_of_heat_carrying_phonons_scattering": 22, "tunnelling_percent_of_conductivity": 50}, "ground_state": {"method": "r²SCAN+U", "program": "dft", "energy_above_hull_meV_per_atom": 4, "magnetic_order": "antiferromagnetic"}, "notes_on_the_results": {"notes": ["The conductivity would be 18% higher without four-phonon scattering, and unchanged in the relaxation-time approximation.", "Our own correction for the longest sound waves, which phono3py's mesh samples poorly, gives 7% of the conductivity.", "Tunnelling isn't calculated again for the mean values without four-phonon scattering, with one isotope of each element and in grains, but is held at 0.70 W/(m K).", "By the fitted force constants, the lowest optical mode at Γ is 51 cm⁻¹, moving the atoms mostly along a, with 51% of its kinetic energy on O (37% on O1), 29% on Sr (21% on Sr1) and 21% on Mn (21% on Mn2); and the lowest mode of the waves that double the cell, at q = (0, 0, 1/2), is 38 cm⁻¹, moving the atoms mostly along a, with 49% of its kinetic energy on Sr (26% on Sr1 and 23% on Sr2), 28% on O (12% on O1) and 23% on Mn (18% on Mn2). Under 40 cm⁻¹ the fit can be off by tens of cm⁻¹, and can hide a weak instability.", "At 600 K its phonons are strongly damped. Heat then also shifts their frequencies, which is left out, and can change the value by a third or more.", "A separate calculation of its harmonic spectrum, by frozen waves, found no imaginary mode at its own wavevectors.", "The remaining notes are on the crystal's structure and ground state.", "In rougher runs, whose k-points may differ, another magnetic order has nearly the lowest one's energy, and a gap in r²SCAN+U that is about 0.5 eV narrower."]}, "run_times": {"this_property": ["Drawing of randomly displaced supercells: 4 s on 4 vCPUs (AMD EPYC).", "r²SCAN+U single point, 48 runs (spin-polarised): from 21 s (102 atoms, 2 k-points) to 3.1 min (170 atoms, 6 k-points) on 16 vCPUs (AMD EPYC), summing to 43 min.", "PBEsol+U single point (34 atoms, 24 k-points, spin-polarised): 33 s on 4 vCPUs (AMD EPYC).", "PBEsol+U single point (34 atoms, 120 k-points, spin-polarised): 33 s on 16 vCPUs (AMD EPYC).", "PBEsol+U relaxation (34 atoms, 24 k-points, spin-polarised, 6 steps): 21 s on 16 vCPUs (AMD EPYC).", "PBEsol+U single point with band energies, 2 runs (34 atoms, 120 k-points, spin-polarised): 41 s (bands at 32 k-points) and 45 s (bands at 64 k-points) on 16 vCPUs (AMD EPYC).", "PBEsol+U DFPT permittivity and Born charges with their ground state (34 atoms, 48 k-points, 192-point k-mesh for the field's response in a reduced basis, spin-polarised): 9.8 min on 32 vCPUs (AMD EPYC).", "phono3py and FourPhonon, phonon Boltzmann transport with three-phonon scattering and randomly sampled four-phonon processes, after a fit of force constants to given forces (34 atoms, 162 three-phonon q-points): 6.7 min on 16 vCPUs (Intel Xeon).", "Together these used 19 vCPU-hours."]}}